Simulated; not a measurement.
{"formula": "Nb3Cr3N", "space_group": "Fd-3m", "property": "electric field gradients and quadrupole couplings", "method": {"name": "r²SCAN", "program": "dft", "known_error": "In our tests on 74 crystals, none a known magnet or with a U, 83 quadrupole couplings lay typically 10% from the measured ones, but small ones can be far off, and in four salts with nearly degenerate d orbitals Fe's Mössbauer splittings were mostly 1.6 to 3 times too large."}, "notes": ["The gradients are for atoms at rest. Vzz is the tensor's principal value of largest size. A coupling is the size of eQVzz/h, for the isotope's tabulated quadrupole moment Q (Stone, IAEA, INDC(NDS)-0833, 2021). A site's number counts its element's sites in the structure's order.", "The gradients are those of the magnetic state, whose order, uneven filling of the orbitals or slight distortion can give a site a gradient or an asymmetry that the structure's symmetry forbids. Where it makes a site's atoms differ, the largest is given. An NQR line leaves out the hyperfine field of that order, which would split it.", "The remaining notes are on the crystal's structure and ground state.", "r²SCAN can give a metal moments that are too large, or that the real one lacks, and can choose the wrong order.", "r²SCAN puts the magnetic metals Cr, Fe and Co too low in energy beside many of their compounds, so this crystal's energy above the hull may be too high."], "caution": "Some of these results are doubtful; see the notes after them.", "structure": {"origin_choice": 2, "cell": {"a": 11.461}, "sites": [["Nb", "48f", 0.4326, 0.125, 0.125], ["Cr", "16c", 0, 0, 0], ["Cr", "32e", 0.2039, 0.2039, 0.2039], ["N", "16d", 0.5, 0.5, 0.5]], "relaxed_in": "r²SCAN", "starting_structure": "a calculated one from the Materials Project"}, "values": {"sites": {"Nb": {"Vzz_1e21_V_per_m2": 3.1, "asymmetry": 0.83, "Vzz_axis": "along ⟨100⟩", "isotope": "93Nb", "quadrupole_coupling_size_MHz": 24.0, "highest_NQR_line_MHz": 3.77}, "Cr1": {"Vzz_1e21_V_per_m2": -3.37, "asymmetry": 0.0, "isotope": "53Cr", "quadrupole_coupling_size_MHz": 12.2, "highest_NQR_line_MHz": 6.11}, "Cr2": {"Vzz_1e21_V_per_m2": -1.29, "asymmetry": 0.0, "isotope": "53Cr", "quadrupole_coupling_size_MHz": 4.67, "highest_NQR_line_MHz": 2.33}, "N": {"Vzz_1e21_V_per_m2": -0.29, "asymmetry": 0.0, "isotope": "14N", "quadrupole_coupling_size_MHz": 0.143, "highest_NQR_line_MHz": 0.107}}}, "ground_state": {"method": "r²SCAN", "program": "dft", "energy_above_hull_meV_per_atom": 107, "magnetic_order": "ferrimagnetic"}, "notes_on_the_results": {"notes": ["By Löwdin's projections, Nb's d orbitals hold 4.16 electrons, and dxy + dx²−y² − (dxz + dyz)/2 − dz² is −0.04, with z along the axis of Vzz. These counts move charge from anions to cations, so they compare only between sites with like neighbours, and to about 0.03 electron. A positive imbalance makes Vzz more positive, but uneven p orbitals, which aren't counted, often outweigh it.", "At Cr1, Cr2 and N, a coarser mesh of k-points may change the gradient by up to a quarter, or by 0.04 × 10²¹ V/m² where it is small.", "Where the asymmetry is near 1, Vzz's sign and axis say little."]}, "run_times": {"this_property": ["r²SCAN single point with electric field gradients, 2 runs (28 atoms, spin-polarised): 35 s (5×5×5 k-mesh) and 52 s (7×7×7 k-mesh) on 16 vCPUs (AMD EPYC).", "r²SCAN single point (28 atoms, 6×6×6 k-mesh, spin-polarised): 92 s on 16 vCPUs (AMD EPYC).", "Together these used 48 vCPU-minutes."]}}